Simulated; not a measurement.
{"formula": "SeIBr", "space_group": "Cm", "property": "band gap", "method": {"name": "HSE06, without phonons or spin–orbit coupling, but for the values that name the coupling", "program": "dft", "known_error": "In our tests on 150 semiconductors to which it gave 1 to 4 eV, HSE06 missed the measured gap by 0.3 eV on average, and was up to about 1 eV too narrow in ionic ones."}, "notes": ["HSE06's band edges were sought on its k-mesh, at points where the ground state's bands lie at or near their edges, and where its own levels pointed to a narrower gap. So a place that symmetry doesn't fix is usually taken from those bands, and is only rough.", "The change that spin–orbit coupling makes to the gap is from HSE06 made self-consistent with it.", "Coordinates of k are in the reciprocal axes of the conventional cell."], "values": {"band_gap_eV": 1.54, "gap_type": "indirect", "valence_top_at": "zone-boundary point k = (0, 0, 0.5)", "conduction_bottom_at": "near k = (0.53, 0, 0.28)", "least_direct_gap_eV": 1.61, "least_direct_gap_at": "near k = (0.48, 0, 0.34)", "band_gap_with_spin_orbit_eV": 1.56, "least_direct_gap_with_spin_orbit_eV": 1.61}, "structure": {"cell": {"a": 8.494, "b": 7.924, "c": 6.516, "beta": 93.52}, "sites": [["Se", "2a", 0, 0, 0], ["Se", "2a", 0.1103, 0, 0.6781], ["I", "4b", 0.1392, 0.2441, 0.2144], ["Br", "2a", 0.3821, 0, 0.7698], ["Br", "2a", 0.7714, 0, 0.5034]], "relaxed_in": "r²SCAN+rVV10", "starting_structure": "a calculated one from the Open Quantum Materials Database"}, "ground_state": {"method": "r²SCAN+rVV10", "program": "dft", "energy_above_hull_meV_per_atom": 25, "band_gap_eV": 0.92, "band_gap_with_spin_orbit_eV": 0.95, "magnetic_order": "none"}, "notes_on_the_results": {"notes": ["The remaining notes are on the crystal's structure and ground state.", "The crystal's relaxation began in space group P1 with 6 atoms in the primitive cell, and ended within 0.03 Å of the higher symmetry of space group Cm."]}, "run_times": {"this_property": ["HSE06 single point with band energies, 2 runs (6 atoms): 16 s (3×3×3 k-mesh, bands at 3 k-points) and 23 s (64 k-points, bands at 5 k-points) on 16 vCPUs (Intel Xeon).", "HSE06+SOC single point with band energies (6 atoms, 3×3×3 k-mesh, bands at 3 k-points): 2.5 min on 16 vCPUs (Intel Xeon).", "Together these used 51 vCPU-minutes."]}}